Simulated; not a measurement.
{"formula": "CeNiSi2", "space_group": "Cmcm", "property": "plasma frequency and Fermi velocity", "method": {"name": "r²SCAN", "program": "The DFT code and BoltzTraP2 26.3.1", "known_error": "In our tests on 28 metals, its plasma frequencies missed the measured ones by 13% in the median and were mostly too high, most of all in the magnets Fe and FeSn, at 1.7 and 2.6 times the measured."}, "notes": ["BoltzTraP2 interpolated the bands from 12172 irreducible k-points. The sums over the Fermi surface are at 300 K, without spin–orbit coupling. The plasma frequency is Drude's, unscreened. All electrons are taken to have one mean free path λ, which isn't calculated. Correlations that make electrons heavier are left out.", "These are the figures of the magnetic order that is given, and can change much with that order.", "Where Ce's 4f states lie at the Fermi level, their correlation can make the real velocity and plasma frequency far lower.", "The remaining notes are on the crystal's structure and ground state.", "r²SCAN leaves the 4f electron of trivalent Ce at the Fermi level, which can make an insulator a metal. A partly filled 4f shell has several states in r²SCAN, and a calculation can end in one that is up to 0.1 eV per atom above the lowest.", "r²SCAN can give a metal moments that are too large, or that the real one lacks, and can choose the wrong order."], "values": {"plasma_frequency_eV": 1.83, "rms_fermi_velocity_1e5_m_per_s": 1.43, "resistivity_times_mean_free_path_1e-16_ohm_m2": 27.0, "lowest_plasma_frequency_eV": 1.36, "highest_plasma_frequency_eV": 2.14, "resistivity_times_mean_free_path_along_best_axis_1e-16_ohm_m2": 20.5, "resistivity_times_mean_free_path_along_worst_axis_1e-16_ohm_m2": 40.5}, "structure": {"cell": {"a": 4.12, "b": 16.306, "c": 4.045}, "sites": [["Ce", "4c", 0, 0.1067, 0.25], ["Ni", "4c", 0, 0.3186, 0.25], ["Si", "4c", 0, 0.4596, 0.25], ["Si", "4c", 0, 0.7506, 0.25]], "relaxed_in": "r²SCAN", "starting_structure": "a calculated one from the Materials Project"}, "ground_state": {"method": "r²SCAN", "program": "dft", "energy_above_hull_meV_per_atom": 0, "magnetic_order": "antiferromagnetic"}, "notes_on_the_results": {"notes": ["The plasma frequency is 2.14 eV along c, 1.91 along a and 1.36 along b, with a root mean square of 1.83. On their own k-mesh, these sums have 1.07 states per eV and atom at the Fermi level.", "The resistivity times λ is 20.5 × 10⁻¹⁶ Ω m² along c, 26.6 along a and 40.5 along b, with a harmonic mean of 27.0."]}, "run_times": {"this_property": ["r²SCAN single point with band energies, 47 runs (16 atoms, 336 k-points, spin-polarised): from 4.0 min (bands at 287 k-points) to 7.2 min (bands at 487 k-points) on 16 vCPUs (AMD EPYC), summing to 3.8 h.", "BoltzTraP2, band interpolation and Boltzmann transport, 4 runs (16 atoms): from 5 s (22 bands, 88 irreducible k-points) to 12 s (24 bands, 1,598 irreducible k-points) on 4 vCPUs (AMD EPYC), summing to 28 s.", "BoltzTraP2, band interpolation and Boltzmann transport, 2 runs (16 atoms, 24 bands): 53 s (4,344 irreducible k-points) and 6.8 min (12,172 irreducible k-points) on 32 vCPUs (Intel Xeon).", "Together these used 64 vCPU-hours."]}}